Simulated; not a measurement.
{"formula": "Ba2Mn2As2O", "space_group": "C2/m", "property": "dielectric response", "method": {"name": "r²SCAN finite displacements for the vibrations and the Born charges, by forces and Berry phases, and PBEsol+U (U = 3.9 eV on Mn) perturbation theory for the electronic permittivity, at 0 K, in its magnetic order", "program": "dft", "known_error": "In our tests on magnetic insulators, nearly all with a U, PBEsol's electronic permittivity on its own structures was typically 17% above the measured one (17 crystals, whose mean errors ran from 5 to 40%), and in CrN, where it stood in as it does here, both permittivities were about 35% above those of one measured film."}, "notes": ["The indices and the reflectance, at normal incidence, hold well below the gap and above the vibrations, and the polarisability is by Clausius and Mossotti's relation. A single permittivity is a mean over directions, and the single index and the reflectance follow from the mean electronic permittivity. The principal indices are listed lowest first, and the birefringence is their spread.", "Tensors have x along a and y in the plane of a and b, and a Born tensor is that of the atom at its site's listed position, with a row for each direction of the field.", "The listed frequencies are harmonic, at Γ and transverse, with each degenerate set given once. Stability away from Γ wasn't calculated.", "The remaining notes are on the crystal's structure and ground state.", "r²SCAN can choose the wrong magnetic order, or give one to a crystal that really has none."], "caution": "Some of these results are doubtful; see the notes after them.", "values": {"static_permittivity": 18.9, "electronic_permittivity": 9.11, "ionic_permittivity": 9.79, "refractive_index": 3.02, "principal_refractive_indices": [2.939, 3.034, 3.081], "birefringence": 0.141, "reflectance_below_the_gap": 0.252, "electronic_polarisability_Å3_per_formula_unit": 28.2, "static_permittivity_tensor": [[15.4, 0, -1.1], [0, 20.1, 0], [-1.1, 0, 21.2]], "electronic_permittivity_tensor": [[8.65, 0, 0.08], [0, 9.49, 0], [0.08, 0, 9.2]], "born_charges_e": [{"site": "Ba", "mean": 2.82, "tensor": [[2.98, 0, -0.01], [0, 2.61, 0], [-0.04, 0, 2.86]]}, {"site": "Mn", "mean": 1.25, "tensor": [[1.44, 0, 0.02], [0, 1.46, 0], [-0.15, 0, 0.85]]}, {"site": "As", "mean": -2.62, "tensor": [[-2.18, 0, 0.17], [0, -2.95, 0], [0.22, 0, -2.72]]}, {"site": "O", "mean": -2.9, "tensor": [[-4.49, 0, -0.36], [0, -2.24, 0], [-0.07, 0, -1.98]]}], "infrared_active_frequencies_cm-1": [88, 95, 128, 180, 203, 212, 224, 247, 480], "permittivity_that_each_adds": [3.48, 2.52, 1.43, 0.2, 0.09, 0.01, 0.94, 0.55, 0.57], "other_optical_frequencies_cm-1": [61, 88, 96, 109, 132, 159, 195, 216, 228], "highest_polar_longitudinal_frequency_cm-1": 527}, "structure": {"cell": {"a": 12.038, "b": 4.199, "c": 7.53, "beta": 121.79}, "sites": [["Ba", "4i", 0.4509, 0, 0.7035], ["Mn", "4i", 0.1865, 0, 0.0677], ["As", "4i", 0.1895, 0, 0.7304], ["O", "2a", 0, 0, 0]], "relaxed_in": "r²SCAN", "starting_structure": "a calculated one from the Materials Project"}, "ground_state": {"method": "r²SCAN", "program": "dft", "energy_above_hull_meV_per_atom": 0, "magnetic_order": "antiferromagnetic"}, "notes_on_the_results": {"notes": ["Perturbation theory here doesn't take r²SCAN with spin, so the electronic permittivity is PBEsol+U's, on the same structure. HSE06 gave no electronic permittivity. The response to a field didn't converge with the k-points of our usual mesh, and no finer one was run. So PBEsol stood in for HSE06, with a U of 3.9 eV on Mn. In our tests PBEsol+U's value was 8 to 34% above HSE06's in seven magnets, and 81% in one with a narrow gap, so it doesn't compare well with another crystal's in HSE06.", "Of the 9.79 that the ions add to the mean permittivity, 3.48 comes from the vibration at 88 cm⁻¹ (kinetic energy 49% Ba, 32% As and 15% Mn), 2.52 from that at 95 cm⁻¹ (50% Ba, 28% As and 18% Mn) and 1.43 from that at 128 cm⁻¹ (50% Ba, 30% As and 18% Mn). The polar vibrations' mean frequency, weighted by what each adds and taken over inverse squares, is 107 cm⁻¹.", "The lowest optical vibration's kinetic energy is 100% Ba, and the highest one's 92% O.", "With so narrow a gap the electronic permittivity can be far off.", "The structure's symmetry forbids piezoelectricity.", "For comparison, the crystal was relaxed again and calculated wholly in PBEsol, with a U of 3.9 eV on Mn. Its volume there is 0.7% smaller. That gives a mean electronic permittivity of 9.20 and a static one of 21.8, with the lowest vibration at 58 cm⁻¹. That relaxation, and any run in PBEsol with phonons or Berry phases, count in this record's times, but not in its values.", "A separate calculation in HSE06, on the structure that is given, and free to go on to a finer k-mesh, gave a mean electronic permittivity of 7.77.", "The remaining notes are on the crystal's structure and ground state.", "Without a U, the gap in r²SCAN of a compound with moments on an open d shell can be several times too narrow."]}, "run_times": {"this_property": ["r²SCAN finite-difference Γ-point phonons with their ground state (7 atoms, 144 k-points, spin-polarised): 8.8 min on 16 vCPUs (AMD EPYC).", "r²SCAN single point with Berry-phase polarisation, 15 runs (7 atoms, 9×9×9 k-mesh, spin-polarised): 81 s to 2.9 min each on 16 vCPUs (AMD EPYC), summing to 30 min.", "HSE06 single point (7 atoms, 60 k-points, spin-polarised): 36 s on 16 vCPUs (AMD EPYC).", "HSE06 DFPT permittivity and Born charges with their ground state (7 atoms, 60 k-points, spin-polarised): 17 min on 32 vCPUs (AMD EPYC).", "PBEsol+U single point, 3 runs (7 atoms, spin-polarised): from 10 s (60 k-points) to 22 s (240 k-points) on 4 vCPUs (AMD EPYC), summing to 52 s.", "PBEsol+U single point with band energies, 2 runs (7 atoms, 240 k-points, bands at 110 k-points, spin-polarised): 17 to 18 s each on 16 vCPUs (AMD EPYC).", "PBEsol+U single point with band energies, 2 runs (7 atoms, 240 k-points, bands at 5 k-points, spin-polarised): 19 to 20 s each on 4 vCPUs (AMD EPYC).", "PBEsol+U DFPT permittivity and Born charges with their ground state (7 atoms, 144 k-points, 192-point k-mesh for the field's response in a reduced basis, spin-polarised): 2.7 min on 16 vCPUs (AMD EPYC).", "PBEsol+U relaxation (7 atoms, 60 k-points, spin-polarised, 6 steps): 16 s on 4 vCPUs (AMD EPYC).", "PBEsol+U DFPT Γ-point phonons, permittivity and Born charges with their ground state (7 atoms, 144 k-points, 192-point k-mesh for the field's response in a reduced basis, spin-polarised): 6.7 min on 16 vCPUs (AMD EPYC).", "Together these used 22 vCPU-hours."]}}